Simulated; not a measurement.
{"formula": "Ni2HfSn", "space_group": "Fm-3m", "property": "relaxed structure and ground state", "method": {"name": "optB86b-vdW", "program": "VASP 6.6.1", "in_general": "The crystal is relaxed with density functional theory in VASP, a plane-wave PAW code, using optB86b-vdW, a nonlocal van der Waals functional, with spin. DFT starts from a learned potential's guess (PET-MAD or PET-OMat) where that lies near the starting structure, and from the starting structure too where the guess goes far. A few collinear magnetic orders are tried wherever a moment survives, and the relaxation keeps the starting symmetry unless such an order lowers it. All this is at 0 K, for perfectly ordered crystals, without zero-point energy, spin–orbit coupling or a Hubbard U. VASP gives the energies, forces and stresses, and our own optimiser moves the atoms and the cell, with the stress corrected for the finite cutoff."}, "structure": {"cell": {"a": 6.233}, "sites": [["Ni", "8c", 0.25, 0.25, 0.25], ["Hf", "4a", 0, 0, 0], ["Sn", "4b", 0.5, 0.5, 0.5]], "relaxed_in": "optB86b-vdW", "starting_structure": "a measured one from the Crystallography Open Database", "before_relaxation": {"space_group": "Fm-3m", "cell": {"a": 6.24}, "sites": [["Ni", "8c", 0.25, 0.25, 0.25], ["Hf", "4a", 0, 0, 0], ["Sn", "4b", 0.5, 0.5, 0.5]]}}, "values": {"volume_Å3_per_atom": 15.14, "density_g_per_cm3": 11.37, "formation_energy_eV_per_atom": -0.514, "band_gap_eV": 0.0, "magnetic_order": "none"}, "measured": ["Measured at an unlisted temperature: a = 6.240 Å (Journal of Magnetism and Magnetic Materials 30, 374, 1983; COD 1523151). The relaxed volume is 0.3% smaller."], "notes_on_the_results": {"notes": ["Relaxed Ni₂HfSn: space group Fm-3m, 4 atoms in the primitive cell, 15.14 Å³ per atom, 11.37 g/cm³", "Neighbours: Ni has 4 Sn at 2.70 Å, 4 Hf at 2.70 Å and 6 Ni at 3.12 Å. Hf has 8 Ni at 2.70 Å and 6 Sn at 3.12 Å. Sn has 8 Ni at 2.70 Å and 6 Hf at 3.12 Å.", "Formation energy: −0.514 eV per atom, from ferromagnetic fcc Ni (space group Fm-3m), hcp Hf (space group P6_3/mmc) and white Sn (space group I4_1/amd; optB86b-vdW puts this form 23 meV per atom lower than grey Sn).", "Magnetism: no moments. No lower state came from starting with parallel spins.", "Band gap (optB86b-vdW): none, so it is a metal. The density of states at the Fermi level, averaged over about 0.1 eV, is 0.50 per eV per atom."]}, "run_times": {"this_calculation": ["VASP, optB86b-vdW single point, 4 runs (4 atoms, light settings): from 18 s (7×7×7 k-mesh) to 74 s (7×7×7 k-mesh, spin-polarised) on 16 vCPUs, summing to 2.7 min.", "The learned potential PET-OMat, finite-difference Hessian to precondition DFT's relaxation, 2 runs (4 atoms): 8 s each on 4 vCPUs (AMD EPYC).", "VASP, optB86b-vdW relaxation, 2 runs (4 atoms, 3 steps): 51 s (7×7×7 k-mesh) and 2.7 min (12×12×12 k-mesh) on 16 vCPUs (AMD EPYC).", "VASP, optB86b-vdW single point with band energies (4 atoms, 9×9×9 k-mesh, bands at 72 k-points): 39 s on 16 vCPUs (AMD EPYC).", "Together these used 1.9 vCPU-hours."]}}